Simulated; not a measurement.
{"step": "CH3CH(CH3)NH2* → CH3CH(CH3)NH* + H*", "face": "CoSi₂(111)", "about": "Part of a network of reactions for the thermal atomic layer deposition of CoSi2 on itself. The slab was cut from the crystal at rev-vdW-DF2's lattice (a = 5.349 Å), and is 10.7 Å thick, with its lowest 50% of atoms held and Si outermost. In rev-vdW-DF2 it had the lowest surface energy of 18 endings of 9 low-index faces that aren't polar, each in its smallest cell, at chemical potentials midway between those of the film's equilibria with its two neighbouring solids. In rev-vdW-DF2's tests of this slab with Cl, CO and an adatom, a finer k-mesh than the energies' moved an energy of adsorption by up to 0.02 eV (1.6%), a wider cell (where the site was the same) by 0.01 eV (1.2%), and more held layers by 0.09 eV (7.5%), where the percentages are of those energies' mean size.", "method": "Plane-wave PAW DFT in our DFT code. rev-vdW-DF2 made the structures and vibrations, from starts that learned potentials proposed, and r²SCAN+rVV10, optB88-vdW and RPBE are single points on those structures. optB88-vdW is close kin to rev-vdW-DF2, so their agreement shows little, and RPBE has no dispersion, so it binds large fragments too weakly. A star marks what is adsorbed. Each fragment is alone in its cell on a clean face, where a film that grows is crowded and rough. Energies are electronic, with no zero-point energy unless they say so. The slab is Co36Si72, with its lowest 54 atoms held, in a cell of 1.12 nm² by 27.5 Å, with a dipole correction. Its k-mesh is 2×2 shifted for structures and 3×3 shifted for energies, which are extrapolated from a Gaussian smearing of 0.2 eV. Each energy had a search for lower electronic states. rev-vdW-DF2's also tested for a magnet, and the other methods have spin only where it found one. Wavenumbers are with the slab held still, so by the reduced mass the stretch of a bond to one of its atoms is too low, by up to about half where that atom is much the lighter. Reactants and products are each at their lowest found, and apart, from runs that aren't among those timed here. Free molecules and solids were relaxed in rev-vdW-DF2 too, in cells and meshes of their own, and each method has one cutoff for them and the slab. Atoms count as bonded within 1.22 times the sum of their covalent radii plus 0.1 Å, and hollows of different stacking aren't told apart.", "search": "The learned potential PET-MAD began 18 scans and 40 guesses with the bonds half made, and refined the lowest, which it also tried at 24 other places. Another learned potential climbed from 32 copies of the lowest tops. DFT tried 4 of the lowest paths, and a lower one may exist. Moves between sites and conformers are taken to be faster than the step. One calculator jumped between all these structures, which is the likely cause of any warning on its trajectory's energy.", "known_errors": ["Against 15 barriers of small molecules on Ru, Rh, Ir and NiAl, derived from measurements (three are those of functionals that match molecular beams, one of them RPBE), the mean absolute error was 0.41 eV (46% of the mean size) in rev-vdW-DF2, 0.50 (55%) in r²SCAN+rVV10, 0.35 (39%) in optB88-vdW and 0.16 (18%) in RPBE. On average rev-vdW-DF2 put the 7 from the gas 0.56 eV (77%) too low, the 5 splittings on the surface 0.29 eV (31%) too low and the 3 recombinations 0.28 eV (22%) too high. In rev-vdW-DF2, 29 differences between them of over 0.2 eV (0.87 on average) were 58% off, and 86% had the right sign. So rev-vdW-DF2 missed our pass mark (0.2 eV and 25%, with differences under 50% off and 85% right in sign). RPBE met it. Trends between faces are barely tested. No measured case had a halogen, a precursor or a large ligand, or was on Mo or a silicide.", "A random 162 steps were searched again on PET-MAD alone, about three times as hard and from another seed. In rev-vdW-DF2 its top was over 0.1 eV lower (about 14% of a typical barrier) in 24, and that much higher in 11. Only 10 of the lower ones were converged saddles that lead to the products, and those were at most 0.5 eV lower.", "As a test of the program alone, VASP made r²SCAN+rVV10 single points on the same structures for 1099 steps of smaller fragments without spin. Its barriers differed from our DFT code's by a mean 0.004 eV (0.6% of their mean size), and by at most 0.03."], "outcome": "The top is a saddle that was converged on DFT's forces, with a negative curvature along its mode. DFT relaxations from its two sides gave the structures before and after it. Those could stop at 0.05 eV/Å, so either may be a shelf and no true minimum.", "top_above_the_reactants_eV": {"rev-vdW-DF2": 0.91, "r²SCAN+rVV10": 0.98, "optB88-vdW": 0.94, "RPBE": 0.99, "range": "0.08 eV, 8% of their mean size (0.07 eV without RPBE)"}, "top_above_the_free_molecule_eV": {"rev-vdW-DF2": -0.34, "r²SCAN+rVV10": -0.48, "optB88-vdW": -0.32, "RPBE": 0.52, "range": "1.00 eV, 241% of their mean size (0.16 eV without RPBE)", "signs": "differ, but only by RPBE's"}, "reaction_energy_eV": {"rev-vdW-DF2": -0.3, "r²SCAN+rVV10": -0.44, "optB88-vdW": -0.27, "RPBE": -0.12, "range": "0.32 eV, 113% of their mean size (0.17 eV without RPBE)", "signs": "agree"}, "rates": {"about": "By transition-state theory, at kT/h over the highest in free energy of the top and the two sides, with no tunnelling, diffusion or count of equivalent paths. Where two fragments meet, a constant is per site, and is to be multiplied by both coverages. The adsorbate's atoms vibrate harmonically on a rigid slab, with imaginary modes and those under 50 cm⁻¹ raised to that, which understates the entropy of what is loosely bound.", "°C": [200, 300, 400], "forward": {"rev-vdW-DF2_zero_point_change_to_the_top_eV": -0.24, "rev-vdW-DF2_prefactor_over_the_top_at_300_°C_per_s": "3.8e+12", "log10_rate_constant_per_s": {"rev-vdW-DF2": [5.4, 6.7, 7.7], "r²SCAN+rVV10": [4.6, 6.1, 7.1], "optB88-vdW": [5.1, 6.5, 7.5], "RPBE": [4.5, 6.0, 7.1], "range": [0.9, 0.7, 0.6], "range_without_RPBE": [0.8, 0.6, 0.6]}}, "backward": {"rev-vdW-DF2_zero_point_change_to_the_top_eV": -0.09, "rev-vdW-DF2_prefactor_over_the_top_at_300_°C_per_s": "3.1e+13", "log10_rate_constant_per_s": {"rev-vdW-DF2": [1.5, 3.7, 5.2], "r²SCAN+rVV10": [-0.7, 1.9, 3.7], "optB88-vdW": [1.5, 3.7, 5.2], "RPBE": [2.6, 4.6, 6.0], "range": [3.3, 2.7, 2.3], "range_without_RPBE": [2.2, 1.8, 1.5]}}, "from_the_gas": {"about": "Of an ideal gas that is trapped at every collision, and then either leaves or takes this step, on 15 sites a nm².", "collisions_per_site_and_s_at_10_Pa": [11000.0, 9500.0, 8800.0], "log10_chance_per_collision": {"rev-vdW-DF2": [-0.1, -0.3, -0.6], "r²SCAN+rVV10": [0.0, 0.0, -0.1], "optB88-vdW": [-0.1, -0.4, -0.7], "RPBE": [-8.3, -7.5, -6.9], "range": [8.3, 7.5, 6.8], "range_without_RPBE": [0.1, 0.4, 0.6]}}}, "in_rev-vdW-DF2": {"apart": {"CH3CH(CH3)NH2*": "N to 1 Si", "CH3CH(CH3)NH*": "N to 1 Co and 1 Si", "H*": "H to 1 Co and 1 Si"}, "along_the_path": {"before": {"eV_against_the_top_on_the_structures_mesh": -0.91, "parting_N11–H13_Å": 1.03, "bonded": "N to 1 Si"}, "top": {"eV_against_the_top_on_the_structures_mesh": 0.0, "parting_N11–H13_Å": 1.52, "bonded": "N to 1 Si; H to 1 Co"}, "after": {"eV_against_the_top_on_the_structures_mesh": -1.21, "parting_N11–H13_Å": 3.58, "bonded": "N to 1 Co and 1 Si; H to 1 Co and 1 Si"}}, "at_the_top": {"bonds_to_the_slab_Å": {"N11–Si(s)": [1.83], "H13–Co(s)": [1.72]}, "own_bonds_Å": {"C1–C5": 1.53, "C5–C7": 1.53, "C5–N11": 1.48}, "bader_charge_e": -0.45, "bader_charges_e": {"C1": 0.02, "C5": 0.34, "C7": 0.02, "N11": -1.3}, "work_function_eV": {"clean": 5.15, "with_it": 4.38}, "d_band_centre_of_the_bonded_atoms_when_clean_eV": -1.26, "largest_move_of_a_slab_atom_Å": 0.05, "wavenumbers_cm-1": "1099i 50 59 71 144 181 227 240 303 394 417 540 621 813 849 904 926 938 1002 1074 1117 1142 1234 1293 1348 1356 1368 1427 1433 1446 1451 2904 2931 2937 2998 3003 3010 3018 3344", "structure_Å": "C1 0.00 0.00 3.69; H2 -0.70 0.67 3.17; H3 0.69 0.61 4.29; H4 -0.58 -0.64 4.37; C5 0.78 -0.85 2.69; H6 0.06 -1.42 2.07; C7 1.72 -1.84 3.37; H8 1.16 -2.53 4.02; H9 2.26 -2.44 2.62; H10 2.46 -1.31 3.99; N11 1.51 0.02 1.76; H12 2.20 0.62 2.22; H13 0.52 0.84 0.95; Si(s) 1.90 -0.42 0.03; Co(s) -0.06 0.71 -0.67"}}, "notes": ["No barrier was sought between the gas and its adsorbed state."], "run_times": ["a search for a fragment's poses with the learned potential PET-MAD (121 atoms): 1,234 s on 16 vCPUs (AMD EPYC).", "a search for a step's saddles with the learned potential PET-MAD (121 atoms): 1,335 s on 16 vCPUs (AMD EPYC).", "rev-vdW-DF2 search for a saddle and its ends in our DFT code, with the learned potential PET-MAD choosing the steps, 2 runs (121 atoms): 644 to 907 s each on 16 vCPUs (AMD EPYC).", "rev-vdW-DF2 relaxation of a slab in our DFT code (108 atoms): 32 s on 16 vCPUs (AMD EPYC).", "rev-vdW-DF2 single point on a slab in our DFT code, with a search for lower electronic states, 3 runs (108 to 121 atoms): 19 to 256 s each on 16 vCPUs (AMD EPYC).", "r²SCAN+rVV10 single point on a slab in our DFT code, with a search for lower electronic states, 2 runs (108 to 121 atoms): 115 to 184 s each on 16 vCPUs (AMD EPYC).", "optB88-vdW single point on a slab in our DFT code, with a search for lower electronic states, 2 runs (108 to 121 atoms): 45 to 87 s each on 16 vCPUs (AMD EPYC).", "RPBE single point on a slab in our DFT code, with a search for lower electronic states, 2 runs (108 to 121 atoms): 34 to 41 s each on 16 vCPUs (AMD EPYC).", "searches for saddles and their ends with a learned potential, and not DFT (121 atoms): 26 s on one shared H100.", "rev-vdW-DF2 force constants of an adsorbate by finite differences in our DFT code, 3 runs (121 atoms): 359 to 702 s each on 16 vCPUs (AMD EPYC)."]}